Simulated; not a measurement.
{"formula": "Fr2PCl5", "space_group": "I4mm", "property": "electric field gradients and quadrupole couplings", "method": {"name": "r²SCAN+rVV10", "program": "dft", "known_error": "In our tests on 74 crystals, 83 quadrupole couplings of various elements lay typically 10% from the measured ones, and within 25% four times in five, though small ones can be far off."}, "notes": ["The gradients are for atoms at rest. Vzz is the tensor's principal value of largest size. A coupling is the size of eQVzz/h, for the isotope's tabulated quadrupole moment Q (Stone, IAEA, INDC(NDS)-0833, 2021). A site's number counts its element's sites in the structure's order.", "We haven't compared a gradient at Fr with measurement, so the known error doesn't cover it.", "The values leave out spin–orbit coupling.", "The remaining notes are on the crystal's structure and ground state.", "Nearly all the compounds of Fr from which the hull is built are copies of like elements' compounds, so a missing competing phase is likelier than usual.", "The gap of a halide in r²SCAN+rVV10 is typically 25 to 35% too narrow, by our tests."], "values": {"sites": {"Fr": {"Vzz_1e21_V_per_m2": 7.01, "asymmetry": 0.66}, "P": {"Vzz_1e21_V_per_m2": -5.01, "asymmetry": 0.0}, "Cl1": {"Vzz_1e21_V_per_m2": 27.9, "asymmetry": 0.0, "Vzz_axis": "along c (towards a neighbouring P)", "isotope": "35Cl", "quadrupole_coupling_size_MHz": 55.2, "highest_NQR_line_MHz": 27.6}, "Cl2": {"Vzz_1e21_V_per_m2": 14.4, "asymmetry": 0.07, "Vzz_axis": "at right angles to c (towards a neighbouring P)", "isotope": "35Cl", "quadrupole_coupling_size_MHz": 28.4, "highest_NQR_line_MHz": 14.2}}}, "structure": {"cell": {"a": 7.63, "c": 9.434}, "sites": [["Fr", "4b", 0, 0.5, 0], ["P", "2a", 0, 0, 0.2426], ["Cl", "2a", 0, 0, 0.0208], ["Cl", "8c", 0.225, 0.225, 0.2497]], "relaxed_in": "r²SCAN+rVV10", "starting_structure": "a guess, made by putting other elements into another crystal's structure, with its cell estimated from like compounds, by learned potentials and a fit to DFT's volumes"}, "ground_state": {"method": "r²SCAN+rVV10", "program": "dft", "energy_above_hull_meV_per_atom": 34, "magnetic_order": "none"}, "notes_on_the_results": {"notes": ["By Löwdin's projections, Cl1's p orbital along the axis of Vzz holds 1.41 electrons, and the two across it 1.93 each on average; Cl2's p orbital along the axis of Vzz holds 1.65 electrons, and the two across it 1.94 each on average. These counts move charge from anions to cations, so they compare only between sites with like neighbours, and to about 0.03 electron. In our tests such counts followed large changes of a gradient, but not always those of about 10%."]}, "run_times": {"this_property": ["r²SCAN+rVV10 single point with electric field gradients (8 atoms, 144 k-points): 44 s on 4 vCPUs (Intel Xeon).", "r²SCAN+rVV10 single point (8 atoms, 144 k-points): 45 s on 4 vCPUs (Intel Xeon).", "Together these used 5.9 vCPU-minutes."]}}